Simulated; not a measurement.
{"formula": "Nb5Ru10ZnB4", "space_group": "P4/m", "property": "orbital make-up of the electronic states", "method": {"name": "r²SCAN, with Löwdin's projections of the states", "program": "our DFT code", "known_error": "In our tests on 61 crystals, our DFT code and VASP agreed within 0.05 eV on a centre and 1 point on a share nine times in ten, but another choice of orbitals often changes a share by 10 to 60% of itself, and typically moves a centre by 0.1 eV, or by 0.3 for an early metal's d and 0.7 for a metal's p."}, "notes": ["Our DFT code projects the states on free atoms' orbitals, made orthogonal by Löwdin's method, and our own script averages over energy, so counts and shares are approximate.", "A shell's centre is the mean energy of the middle 80% of its filled states, over all its element's atoms, and its marks are the means around their 10% and 90% points. Its count includes its share of the bonds, so a formally empty shell has one too.", "In our tests against measurement (in arXiv:1505.05245 and arXiv:2007.11150), r²SCAN put the d states of Zn and Cd 1.6 to 3.2 eV too high.", "Energies are from the Fermi level, and states are counted down to −12 eV, or −17 for Nb 4d, Zn 3d and B 2p. A shell may have gaps between its marks, so its centre is a mean and needn't be a level. Weight in a distant band can pull a mark far out, and the centre too.", "Densities of states are of both spins, and are converged to about 5%, except beside narrow peaks and in dips. Those at the Fermi level are averaged over about 0.1 eV, so beside a steep edge they take in its tail.", "The rest of the states lies in shells that aren't named, such as most elements' outer s, or in no orbital, as between the atoms. Most metals' empty p shells aren't projected on, so their neighbours' counts and shares take in part of that weight."], "values": {"filled_shells": {"Nb 4d": {"electrons_per_atom": 4.0, "centre_eV": -2.91, "lower_mark_eV": -5.4, "upper_mark_eV": -0.8}, "Ru 4d": {"electrons_per_atom": 7.3, "centre_eV": -2.97, "lower_mark_eV": -5.7, "upper_mark_eV": -0.9}, "Zn 3d": {"electrons_per_atom": 9.9, "centre_eV": -6.97, "lower_mark_eV": -7.2, "upper_mark_eV": -6.1}, "B 2p": {"electrons_per_atom": 2.4, "centre_eV": -4.44, "lower_mark_eV": -6.3, "upper_mark_eV": -1.5}}, "states_at_the_fermi_level_per_eV_per_atom": 0.34, "mean_states_per_eV_per_atom_in_ranges_from_the_fermi_level": {"−1.5 to 0 eV": 0.78, "−0.3 to 0 eV": 0.46, "0 to 0.3 eV": 0.3, "0 to 1.5 eV": 0.56}, "shares_at_the_fermi_level_percent": {"Ru 4d": 51, "Nb 4d": 33, "B 2p": 5, "Zn 3d": 1, "the rest": 10}, "states_at_the_fermi_level_per_eV_per_atom_of_its_element": {"Nb 4d": 0.44, "Ru 4d": 0.35, "Zn 3d": 0.042, "B 2p": 0.081}}, "structure": {"cell": {"a": 9.301, "c": 3.009}, "sites": [["Nb", "1a", 0, 0, 0], ["Nb", "4j", 0.1797, 0.326, 0], ["Ru", "2f", 0, 0.5, 0.5], ["Ru", "4k", 0.0718, 0.7811, 0.5], ["Ru", "4k", 0.2852, 0.5712, 0.5], ["Zn", "1c", 0.5, 0.5, 0], ["B", "4j", 0.1304, 0.6164, 0]], "relaxed_in": "r²SCAN", "starting_structure": "a guess, made by putting other elements into another crystal's structure, and relaxing or resizing it with learned potentials"}, "ground_state": {"method": "r²SCAN", "program": "our DFT code", "energy_above_hull_meV_per_atom": 0, "magnetic_order": "none"}, "notes_on_the_results": {"notes": ["Within 1.5 eV of the Fermi level the density of states, per eV and atom and averaged over about 0.1 eV, is highest (1.13) at +1.25 eV. Within 1.5 eV of the Fermi level it is lowest (0.25) at +0.50 eV."]}, "run_times": {"this_property": ["Our DFT code, r²SCAN single point with density of states (20 atoms, 192 k-points, 1,078-point k-mesh for the density of states): 48 s on 16 vCPUs (AMD EPYC)."]}}